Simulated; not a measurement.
{"formula": "LaRhPdSnAs", "space_group": "P4/nmm", "property": "plasma frequency and Fermi velocity", "method": {"name": "r²SCAN", "program": "The DFT code and BoltzTraP2 26.3.1", "known_error": "In our tests on 28 metals, its plasma frequencies missed the measured ones by 13% in the median and were mostly too high, most of all in the magnets Fe and FeSn, at 1.7 and 2.6 times the measured."}, "notes": ["BoltzTraP2 interpolated the bands from 252 irreducible k-points. The sums over the Fermi surface are at 300 K, without spin–orbit coupling. The plasma frequency is Drude's, unscreened. All electrons are taken to have one mean free path λ, which isn't calculated. Correlations that make electrons heavier are left out."], "values": {"plasma_frequency_eV": 4.32, "rms_fermi_velocity_1e5_m_per_s": 5.66, "resistivity_times_mean_free_path_1e-16_ohm_m2": 15.8, "lowest_plasma_frequency_eV": 3.22, "highest_plasma_frequency_eV": 4.78, "resistivity_times_mean_free_path_along_best_axis_1e-16_ohm_m2": 12.8, "resistivity_times_mean_free_path_along_worst_axis_1e-16_ohm_m2": 29.7}, "structure": {"origin_choice": 2, "cell": {"a": 4.565, "c": 10.007}, "sites": [["La", "2c", 0.25, 0.25, 0.2725], ["Rh", "2c", 0.25, 0.25, 0.5976], ["Pd", "2a", 0.75, 0.25, 0], ["Sn", "2c", 0.25, 0.25, 0.862], ["As", "2b", 0.75, 0.25, 0.5]], "relaxed_in": "r²SCAN", "starting_structure": "a calculated one from the Open Quantum Materials Database"}, "ground_state": {"method": "r²SCAN", "program": "dft", "energy_above_hull_meV_per_atom": 58, "magnetic_order": "none"}, "notes_on_the_results": {"notes": ["The plasma frequency is 4.78 eV in the ab plane and 3.22 along c, with a root mean square of 4.32. On their own k-mesh, these sums have 0.46 states per eV and atom at the Fermi level.", "The resistivity times λ is 12.8 × 10⁻¹⁶ Ω m² in the ab plane and 29.7 along c, with a harmonic mean of 15.8."]}, "run_times": {"this_property": ["r²SCAN single point with band energies (10 atoms, 216 k-points, bands at 50 k-points): 41 s on 4 vCPUs (Intel Xeon).", "r²SCAN single point with band energies, 4 runs (10 atoms, 216 k-points): from 6 s (bands at 105 k-points) to 20 s (bands at 320 k-points) on 16 vCPUs, summing to 56 s.", "BoltzTraP2, band interpolation and Boltzmann transport, 3 runs (10 atoms, 6 bands): from 4 s (50 irreducible k-points) to 8 s (252 irreducible k-points) on 4 vCPUs (Intel Xeon), summing to 18 s.", "Together these used 19 vCPU-minutes."]}}